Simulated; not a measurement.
{"formula": "Ni5O6", "space_group": "C2/m", "property": "effective masses", "method": {"name": "r²SCAN+U without spin–orbit coupling or phonons, as the bare bands' conductivity masses, averaged over each edge's carriers at 300 K", "program": "The DFT code and BoltzTraP2 26.3.1", "known_error": "We have no test on magnets, whose masses depend strongly on the functional and the U."}, "notes": ["A carrier's mass is the harmonic mean over directions.", "The distance to the next band is the least at one k-point, among the states within 0.1 eV of the edge.", "A density-of-states mass is that of one band with both spins which would hold as many carriers.", "The moments are held in their order, which a real crystal may have lost at 300 K. Another order, even of nearly the same energy, can halve or double a heavy mass.", "These masses can depend strongly on the U, and with the same U two codes differed by a quarter in one of our tests. Real carriers in such a crystal may hop as small polarons, which are left out.", "Coordinates of k are in the reciprocal axes of the conventional cell.", "The remaining notes are on the crystal's structure and ground state.", "In our tests on oxides of divalent Mn or Ni, the gap in r²SCAN with a U was mostly too narrow, by up to 1.8 eV.", "r²SCAN+U can choose the wrong magnetic order, or give one to a crystal that really has none."], "caution": "Some of these results are doubtful; see the notes after them.", "values": {"electron_mass_mₑ": 1.4, "electron_masses_by_direction_mₑ": {"at 32° from the normal to the ab plane": 0.67, "along b": 2.1, "at 32° from a": 5.4}, "electron_density_of_states_mass_mₑ": 1.2, "effective_density_of_conduction_states_at_300_K_per_cm3": 3.3e+19, "conduction_bottom_at": "zone-boundary point k = (0, 1, 0.5)", "distance_to_the_next_conduction_band_of_its_spin_eV": 1.87, "distance_to_the_conduction_bottom_of_the_other_spin_eV": 0.07, "hole_mass_mₑ": 1.8, "hole_masses_by_direction_mₑ": {"at 34° from a": 0.91, "at 34° from the normal to the ab plane": 3.5, "along b": 3.6}, "hole_density_of_states_mass_mₑ": 2.1, "effective_density_of_valence_states_at_300_K_per_cm3": 7.8e+19, "valence_top_at": "near k = (0.3, 0.97, −0.17)", "distance_to_the_next_valence_band_of_its_spin_eV": 0.17, "distance_to_the_valence_top_of_the_other_spin_eV": 0.22}, "structure": {"cell": {"a": 5.126, "b": 8.652, "c": 5.108, "beta": 111.02}, "sites": [["Ni", "2a", 0, 0, 0], ["Ni", "4g", 0, 0.3393, 0], ["Ni", "4h", 0, 0.1694, 0.5], ["O", "4i", 0.2571, 0, 0.7788], ["O", "8j", 0.2215, 0.1848, 0.2335]], "relaxed_in": "r²SCAN+U (U = 2.4 eV on Ni)", "starting_structure": "a calculated one from the Materials Project"}, "ground_state": {"method": "r²SCAN+U", "program": "dft", "energy_above_hull_meV_per_atom": 55, "magnetic_order": "ferrimagnetic", "kind_of_order_is_decided_in_this_method": false}, "notes_on_the_results": {"notes": ["The gap of these bands, 0.32 eV, is well under HSE06's, 1.60, but HSE06 can overstate the gaps of such compounds, so either may be the nearer.", "The real crystal may be a metal, without these band edges.", "The remaining notes are on the crystal's structure and ground state.", "The magnetic order is undecided, since most of the net moment is that of Ni spins, alone or in chains or layers, on which the other spins' couplings largely cancel, and no order was obtained that differs only in that these alternate."]}, "run_times": {"this_property": ["r²SCAN+U single point with band energies, 6 runs (11 atoms, 360 k-points, spin-polarised): from 39 s (bands at 150 k-points) to 83 s (bands at 320 k-points) on 16 vCPUs (AMD EPYC), summing to 5.9 min.", "BoltzTraP2, band interpolation and Boltzmann transport (11 atoms, 6 bands, 666 irreducible k-points): 14 s on 4 vCPUs (Intel Xeon).", "Together these used 95 vCPU-minutes."]}}